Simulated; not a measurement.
{"property": "capture of carriers at a defect's level", "host": "bulk hexagonal BN", "formula": "BN", "space_group": "P6_3/mmc", "defect": "B on a site of N", "symbol": "B_N", "level": "(-1/-2)", "series": ["Capture at the levels of B_N in bulk hexagonal BN", "Capture at the (-1/-2) level of B_N in bulk hexagonal BN, alone and with a neighbouring defect", "Capture at the (-1/-2) level of defects on a site of N in bulk hexagonal BN", "Capture at the (-1/-2) level of B on an anion's site, in several hosts"], "method": "Every value is calculated by DFT, and not measured, in our plane-wave PAW DFT code. Each is under its method's name: the screened hybrid HSE06; DD-r²SCAN, which is r²SCAN with a share of 1/ε∞ = 0.262 of unscreened exact exchange; the middle-range hybrid HISS; or plain r²SCAN, whose gap is too narrow. The cell has 168 sites, on the measured lattice (Wyckoff, Crystal Structures, volume 1, 1963), with one mean-value k-point and smooth cutoffs centred on 480 eV (HSE06 and HISS) and 510 eV (DD-r²SCAN and r²SCAN). Each charge's start came from a search of many sites, shapes and spins in r²SCAN and HSE06, on an earlier build. HSE06 relaxed those starts. To find two states that a downhill path joins, one charge's structure is then given the other charge and relaxed. Each method relaxed both states at those spins, and followed each along the line through the minima, with closed shells kept unpolarised. Lower electronic states were searched for at both minima's structures, and not at the other points. The points take a looser SCF tolerance than the default, which moved a test's energy by under 0.2 meV. Where the carrier leaves its orbital on the defect, the difference of the two curves is extended as a straight line. Levels have Kumagai and Oba's correction (Phys. Rev. B 89, 195205), and count from that method's own band edges. The ions beyond the cell are added, as a second vibration that a point charge displaces, to the relaxation energies, Huang–Rhys factors, light, barriers and cross-sections. Cross-sections follow Alkauskas, Yan and Van de Walle (Phys. Rev. B 90, 075202), on each method's anharmonic curves. All take HSE06's electron–phonon coupling with the bands within 26 meV of the edge, uncorrected for the cell's charge, and a point charge's Sommerfeld factor at HSE06's harmonic mean mass. That analysis is by our own code. There is no spin–orbit coupling, dispersion term, vibrational entropy or narrowing of the gap by vibrations.", "lab_check": {"result": "This kind missed most of the marks that were set before it was compared with measurements. Only its levels passed. The figures are HSE06's, mostly for Si, Ge and GaN, and no gate oxide or silicon nitride was checked.", "levels": "Passed in HSE06 and DD-r²SCAN, and missed in the other two. 55 of 57 were found, and missed by 0.13 eV on average (10% of the gap), and by up to 0.67. DD-r²SCAN's missed by 0.13, HISS's by 0.18 and r²SCAN's by 0.28. Differences within a host missed by 0.14 eV, which is 90% of their mean size, though those over 0.2 eV had the right sign in 93% of pairs. The only three in oxides (Ga₂O₃ and ZnO) were all about 0.4 eV too shallow (34 to 71% of their depth). HSE06's gaps of GaN and AlN are 8% too narrow, and the other hybrids' 5 to 16% too wide. Oxides' gaps may be further off.", "relaxation_energies": "Missed. 20 were too large by 0.17 eV on average (53% of the measured mean), as an offset and not a factor, and the other hybrids' were larger still. In GaN about 0.07 eV of that comes from how the measured ones are defined. Changes within a host were good to 28%, and those over 0.1 eV had the right sign in 96% of pairs. Ten phonon energies were 37% too low, largely as they leave out the ions beyond the cell.", "light": "Missed. All 16 energies were too low, by 0.45 eV on average (17%; DD-r²SCAN's missed by 12% and HISS's by 11%) and by up to 1.3 in ZnO, though changes over 0.2 eV within a host all had the right sign. Ten widths in GaN were within 11% on average, but their order was unreliable.", "cross_sections": "Missed badly. 30 of 44 got a value. The 16 that release under three times their relaxation energy were off by a median factor of 10, and by up to 10⁵. The other 14 were off by a median factor of about 6,000, and by up to 10¹⁰ or more, nearly all too low, as were all 7 at attractive centres.", "barriers": "Missed. The cross-sections' own had a value for only 11, which missed by 0.02 eV on average, or as much as their size. Of the 16 classical barriers on the curves, 8 were under 0.1 eV, and the rest were 0.12 to 2.3 eV. So a high barrier or a small cross-section here doesn't show that the real capture is slow."}, "known_error": "A random sample, of 69 levels of 25 defects, was repeated in HSE06 in a cell about twice as large, at one k-point. In gaps over 2 eV the levels moved by 0.3% of the gap on average, the relaxation energies by 1.5% of their mean and the barriers by 5% of theirs. In narrower gaps those were 1.3%, 7% and 27%, the last mostly in a few cases. Cross-sections typically moved under twofold, but at worst by over 10⁵ (in Ge). By the later, fuller set of those repeats, about one in nine distances between the minima, and one in seven Huang–Rhys factors, moved by 10% or more. Searching 26 crossings in all coordinates changed their barriers by about 20% of their mean, and lowered 5 by over 0.1 eV. In a small cell, VASP's HSE06 repeated 172 sums of the two relaxation energies to 0.3% of their mean in the wider gaps, and to 0.5% in the narrower. In one more it ended in another electronic state, and was 55% higher. A barrier that rests on an extended curve is rough. Searching 61 defects again, with three times the random moves, found a lower state at 7 of their 183 stable charges (4%).", "definitions": "Q is the mass-weighted distance along the straight line from the higher charge's minimum (x = 0) to the lower's (x = 1). A charge's relaxation energy is its energy at the other's structure above its own minimum. Its phonon energy is from the cell's curvature along Q about that minimum, and its Huang–Rhys factor counts the phonons in its relaxation. A barrier on the curves is the least classical energy at which the two states meet, with the carrier at its band's edge. Tunnelling or a crossing off the line can make a real activation energy far lower, and a repulsive centre's field adds to it. Marcus's is (released − λ)²/4λ, for the mean relaxation energy λ, where the two are within twofold. A capture is inverted if it releases more than the final charge's relaxation energy. Light's energies are vertical ones, between the level and that band's edge. They're given where they lie in the gap and both charges keep the carrier on the defect, and don't show that it glows. A width is at half height, for a Gaussian. It takes one vibration along the line for all those in the cell, and so is narrower than they would give wherever soft and stiff ones both take part. A cross-section is for direct capture by many phonons alone, into one final structure, and is the coefficient over √(3kT/m), with the density-of-states mass. It leaves out capture through excited or hydrogen-like states, other vibrations, Auger capture and light, so a real one can be far larger. The carrier is taken to be in its band, though many oxides trap holes by themselves. A host's atom between the sites, with an empty site beside it, has sometimes just swung aside by about 1 Å, with its bonds whole. A small v is a vacancy.", "notes_with_values_in_HSE06_unless_they_name_another_method": ["Some of these results are doubtful; see the notes after them."], "band_gap_eV": {"HSE06": 5.54, "DD-r²SCAN": 6.74, "HISS": 6.26, "r²SCAN": 4.79}, "level_above_valence_band_eV": {"HSE06": 4.64, "DD-r²SCAN": 5.44, "HISS": 5.38, "r²SCAN": 4.08}, "distance_between_the_minima_u½Å": {"HSE06": 2.88, "DD-r²SCAN": 2.98, "HISS": 3.09, "r²SCAN": 2.85}, "longest_move_of_an_atom_Å": {"HSE06": 0.62, "DD-r²SCAN": 0.64, "HISS": 0.63, "r²SCAN": 0.64}, "part_of_each_relaxation_energy_from_ions_beyond_the_cell_eV": 0.12, "states": [{"charge": -1, "net_spin_μB": 1, "structure_in_HSE06": "One B lies 0.48 Å from a 3-fold site of N, with 3 B at 1.57 Å.", "relaxation_energy_eV": {"HSE06": 1.18, "DD-r²SCAN": 1.32, "HISS": 1.39, "r²SCAN": 1.11}, "phonon_energy_meV": {"HSE06": 38, "DD-r²SCAN": 39, "HISS": 39, "r²SCAN": 38}, "Huang_Rhys_factor": {"HSE06": 29.0, "DD-r²SCAN": 31.0, "HISS": 33.0, "r²SCAN": 27.0}}, {"charge": -2, "net_spin_μB": 0, "structure_in_HSE06": "One B lies 0.87 Å from a 3-fold site of N, with 4 B at 1.59 to 1.87 Å.", "relaxation_energy_eV": {"HSE06": 0.9, "DD-r²SCAN": 0.89, "HISS": 0.9, "r²SCAN": 0.82}, "phonon_energy_meV": {"HSE06": 63, "DD-r²SCAN": 62, "HISS": 65, "r²SCAN": 58}, "Huang_Rhys_factor": {"HSE06": 13.0, "DD-r²SCAN": 13.0, "HISS": 13.0, "r²SCAN": 13.0}}], "electron_capture": {"reaction": "B_N(-1) + e⁻ → B_N(-2)", "centre": "repulsive", "energy_released_eV": {"HSE06": 0.9, "DD-r²SCAN": 1.3, "HISS": 0.88, "r²SCAN": 0.7}, "barrier_on_the_curves_eV": {"HSE06": 0.0, "DD-r²SCAN": "not found, as the level stops moving", "HISS": 0.0, "r²SCAN": 0.02}, "Marcus's_barrier_eV": {"HSE06": 0.0, "DD-r²SCAN": 0.01, "HISS": 0.02, "r²SCAN": 0.02}, "emitted_light_eV": {"DD-r²SCAN": 0.41}, "absorbed_light_that_frees_the_carrier_eV": {"HSE06": 2.08, "DD-r²SCAN": 2.62, "HISS": 2.27, "r²SCAN": 1.82}, "doubts_on_the_cross_section": "A point charge overstates the repulsion of so heavy or weakly screened a carrier.", "direct_multiphonon_cross_section_at_300_K_cm²": {"HSE06": 1.8e-19, "HISS": 2.1e-19, "r²SCAN": 2.6e-19}, "its_range_among_the_hybrids_in_decades": 0.1, "in_HSE06": {"coupling_eV_per_u½Å": 0.015, "coupling_taken_at": "B_N(-2)", "Sommerfeld_factor_at_300_K": 3.9e-05, "coefficient_at_300_K_cm³_per_s": 1.9e-12, "cross_section_cm²": {"150 K": 8e-21, "450 K": 7.6e-19}, "its_activation_energy_near_300_K_eV": 0.1}}, "hole_capture": {"reaction": "B_N(-2) + h⁺ → B_N(-1)", "centre": "attractive", "energy_released_eV": {"HSE06": 4.64, "DD-r²SCAN": 5.44, "HISS": 5.38, "r²SCAN": 4.08}, "barrier_rests_on_an_extended_curve_in": "HSE06, DD-r²SCAN, HISS and r²SCAN", "barrier_on_the_curves_eV": {"HSE06": "over 2.5", "DD-r²SCAN": "over 2.5", "HISS": "over 2.5", "r²SCAN": "over 2.5"}, "Marcus's_barrier_eV": {"HSE06": "over 2.5", "DD-r²SCAN": "over 2.5", "HISS": "over 2.5", "r²SCAN": "over 2.5"}, "emitted_light_eV": {"HSE06": 3.46, "DD-r²SCAN": 4.12, "HISS": 3.99, "r²SCAN": 2.97}, "its_width_at_0_K_eV": {"HSE06": 0.54, "DD-r²SCAN": 0.57, "HISS": 0.57, "r²SCAN": 0.53}, "absorbed_light_that_frees_the_carrier_eV": {"DD-r²SCAN": 6.32}, "doubts_on_the_cross_section": "In HSE06 the capture releases over three times its relaxation energy, where one vibration gives far too little, and other routes usually take over. An attractive centre often captures much faster through its hydrogen-like states.", "direct_multiphonon_cross_section_at_300_K_cm²": {"HSE06": "under 1e-24", "DD-r²SCAN": "under 1e-24", "HISS": "under 1e-24", "r²SCAN": "under 1e-24"}, "in_HSE06": {"coupling_eV_per_u½Å": 0.004, "coupling_taken_at": "B_N(-1)", "Sommerfeld_factor_at_300_K": 73.0}}, "agreement_between_methods": {"the_level_lies": {"in the gap's upper half": "HSE06, DD-r²SCAN, HISS and r²SCAN"}, "the_lower_barrier_on_the_curves_is": {"the electron's": "HSE06, HISS and r²SCAN"}, "the_electron's_capture_is": {"not inverted": "HSE06, HISS and r²SCAN", "inverted": "DD-r²SCAN"}, "the_hole's_capture_is": {"inverted": "HSE06, DD-r²SCAN, HISS and r²SCAN"}, "range_of_λ_among_the_hybrids_as_percent_of_its_mean": 9}, "atoms_in_HSE06": {"orbital_that_takes_the_carrier": "By Löwdin's projections at x = 0.5 and one k-point, which can make like atoms differ, it has 37% on B1 (mostly p), 8% on B2 (mostly p), 8% on B3 (mostly p), 8% on B4 (mostly p) and 8% on B5 (mostly p), and 3% on the half of the atoms that is furthest from the defect.", "bonds_and_near_distances_that_change_most_Å_from_-1_to_-2": ["B5–B1 2.877 → 1.874", "N3–B5 1.449 → 1.551", "B5–N2 1.450 → 1.551", "B5–N1 1.450 → 1.551", "B6–N1 1.442 → 1.415", "N2–B7 1.442 → 1.415"], "columns": "atom | place at x = 0, in Å from the defect's middle | move to x = 1, in Å | moments at x = 0 and 1, in μB | Bader charges likewise", "nearest_atoms": ["B1 | 0.00 0.00 0.00 | 0.00 0.00 -0.38 | 0.34 0.00 | 1.07 0.79", "B2 | 0.00 -1.54 0.30 | 0.00 0.05 -0.11 | 0.11 0.00 | 0.94 0.98", "B3 | 1.34 0.77 0.30 | -0.05 -0.03 -0.12 | 0.10 0.00 | 0.94 0.98", "B4 | -1.34 0.77 0.30 | 0.04 -0.03 -0.12 | 0.10 0.00 | 0.95 0.98", "B5 | -0.01 -0.02 -2.88 | 0.00 0.00 0.62 | 0.03 0.00 | 2.29 1.79", "N1 | 1.25 0.70 -2.92 | 0.02 0.01 0.15 | 0.02 0.00 | -2.29 -2.27", "N2 | -1.26 0.70 -2.92 | -0.01 0.01 0.15 | 0.02 0.00 | -2.29 -2.27", "N3 | -0.01 -1.47 -2.92 | 0.00 -0.01 0.16 | 0.02 0.00 | -2.29 -2.27", "B6 | 2.49 -0.02 -2.88 | -0.01 0.01 0.06 | 0.00 0.00 | 2.29 2.28", "B7 | -2.51 -0.02 -2.88 | 0.02 0.01 0.06 | 0.00 0.00 | 2.29 2.28"]}, "curves_in_HSE06": {"columns": "x | Q in u½Å | the cell's energy in eV above its own minimum, of B_N(-1) | of B_N(-2). Brackets mark a point that the curve leaves out, as one charge's electrons are changing their state there or before it, and a dash one that wasn't obtained.", "points": ["-1.19 | -3.44 | 2.600 | 3.737", "-0.89 | -2.57 | 1.408 | 2.516", "-0.60 | -1.73 | 0.617 | 1.673", "-0.33 | -0.95 | 0.174 | 1.148", "0.00 | 0.00 | 0.000 | 0.782", "0.17 | 0.48 | 0.037 | 0.654", "0.33 | 0.96 | 0.137 | 0.527", "0.50 | 1.44 | 0.279 | 0.384", "0.67 | 1.92 | 0.460 | 0.224", "0.83 | 2.40 | 0.701 | 0.074", "1.00 | 2.88 | 1.063 | 0.000", "1.25 | 3.59 | 2.079 | 0.335", "1.32 | 3.80 | (2.505) | 0.627", "1.43 | 4.13 | – | 1.464", "1.53 | 4.42 | – | 2.683"]}, "host_crystal": {"primitive_cell_Å": ["2.5040 0.0000 0.0000", "-1.2520 2.1685 0.0000", "0.0000 0.0000 6.6610"], "supercell_matrix": [[-2, 3, -1], [-2, 3, 1], [5, 3, -1]], "nearest_image_Å": 12.8, "means_over_directions_in_r²SCAN": {"optical_permittivity": 3.82, "static_permittivity": 5.16, "mean_longitudinal_optical_phonon_meV": 189}, "masses_of_one_band_and_valley_in_HSE06": {"electron": {"density_of_states": 1.2, "harmonic_mean": 0.63}, "hole": {"density_of_states": 2.4, "harmonic_mean": 1.3}}}, "notes_on_the_results": {"notes_with_values_in_HSE06_unless_they_name_another_method": ["In HSE06, DD-r²SCAN, HISS and r²SCAN an atom moves by over 0.6 Å, so one straight vibration describes the change only roughly.", "In DD-r²SCAN the level stops moving along the line before it reaches the conduction band. An excited state, which an extended curve may follow, or other motions could still take it there, so this doesn't show that electrons are captured slowly."]}, "run_times": ["HSE06 relaxation and search for lower electronic states in our DFT code, 3 runs (168 atoms): 15 to 35 s each on one H100.", "HSE06 in our DFT code: both charges' relaxations, the points of both curves, and the searches for lower electronic states (168 atoms): 111 s on one H100.", "HSE06 relaxation of the perfect supercell, and band edges in the primitive cell, in our DFT code (168 atoms): 11 s on one H200.", "HSE06 electron–phonon couplings with the band edges in our DFT code (168 atoms): 147 s on one H100.", "DD-r²SCAN in our DFT code: both charges' relaxations, the points of both curves, and the searches for lower electronic states (168 atoms): 147 s on one H100.", "DD-r²SCAN relaxation of the perfect supercell, and band edges in the primitive cell, in our DFT code (168 atoms): 18 s on one H200.", "HISS in our DFT code: both charges' relaxations, the points of both curves, and the searches for lower electronic states (168 atoms): 183 s on one H100.", "HISS relaxation of the perfect supercell, and band edges in the primitive cell, in our DFT code (168 atoms): 29 s on one H100.", "r²SCAN in our DFT code: both charges' relaxations, the points of both curves, and the searches for lower electronic states (168 atoms): 396 s on 32 vCPUs (AMD EPYC 9755).", "r²SCAN relaxation of the perfect supercell, and band edges in the primitive cell, in our DFT code (168 atoms): 11 s on 32 vCPUs (AMD EPYC)."]}